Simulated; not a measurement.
{"reaction": "InMe2(OH) → InMe2 + OH", "what": "Loss of OH from hydroxodimethylindium as a radical, in the gas", "ligands": {"Me": "methyl", "OH": "hydroxo"}, "about": "Each species is calculated as one uncharged molecule in vacuum, in its lowest form found, whatever its form in a real solid, liquid or vapour. Molecules are chosen to fill series, and some have never been made.", "series": ["Loss of OH from MMe2(OH) as a radical, in the gas", "Loss of X from InMe2X as a radical, in the gas", "Loss of OH from In(OH)Z2 as a radical, in the gas", "Loss of OH from In(OH)ₙMe₃₋ₙ as a radical, in the gas"], "method": {"program": "The DFT code, in Gaussian basis sets, with all electrons and scalar relativity (X2C).", "structures": "Shapes, conformers and spins were searched with the learned potential OrbMol-v2. The lowest few of each spin were then relaxed in PBE0-D3(BJ), which also gave the harmonic vibrations. That used x2c-TZVPPall on C and H, and the energies' basis on other atoms.", "energies": "Single points on those structures, each with a search for lower electronic states, in x2c-TZVPPall (quadruple zeta from K on) with added diffuse functions, and with no counterpoise correction. Open shells are unrestricted, and so is a singlet where that lowers it. Each species has the spin that is lowest in ωB97M-V, which is the main method. ωB97M(2) is a double hybrid.", "CCSD(T)": "On restricted Hartree–Fock orbitals, in x2c-TZVPPall, plus MP2's change on going to x2c-QZVPPall with added diffuse functions. Hf to Hg instead have cc-pwCVTZ-PP and cc-pwCVQZ-PP, with core potentials. The valence is correlated, with any shells just under it, and the rest is frozen. It isn't extrapolated to a complete basis.", "thermal_terms": "An ideal gas at 1 bar, of rigid rotors with PBE0-D3(BJ)'s unscaled harmonic vibrations. The entropy of modes under about 100 cm⁻¹ is damped by Grimme's formula. Only one conformer counts, so entropies and free energies of floppy molecules are rough. All the methods share these terms, and the spin–orbit shift.", "charges_and_bond_orders": "Intrinsic charges and spin populations come from the DFT code's own form of intrinsic atomic orbitals, and bond orders are Wiberg–Mayer indices in similar orbitals.", "spin_orbit_coupling": "Its shift is that of self-consistent two-component PBE0, in a triple-zeta basis with spin–orbit core potentials on heavy atoms. A light degenerate radical has its first-order lowering instead, and a free F, Cl or Br atom has its hydride's shift plus that lowering (an atom's from the DFT code's built-in PBE atom)."}, "check_against_measurements": "This reaction counts as unchecked, as the check had too few cases like it. On 36 measured main-group bond enthalpies (nearly all to H, halogens or alkyls, and none of them to Ga or In), ωB97M-V is off by a mean of 10 kJ/mol (3.1%), and passes the marks that were set beforehand.", "check_of_the_search": "Of 139 random reactions that were searched again, with 2.5 times the effort and other random starts, 0 of 263 species and 2 of 32 saddles came out over 4 kJ/mol lower. The largest fall in a barrier was 41 kJ/mol (13%). The reaction enthalpies moved by a mean of 0.1 kJ/mol (0.04%). That leaves out 1 whose repeat hadn't ended.", "products_less_reactants": {"enthalpy_at_298_K_kJ_per_mol": {"ωB97M-V": 391.2, "PBE0-D3(BJ)": 376.0, "r²SCAN-D4": 377.4, "ωB97M(2)": 396.4, "CCSD(T)": 392.8}, "agreement": "The 5 values agree on its sign. They span 20 kJ/mol, or 5% of ωB97M-V's.", "its_parts_kJ_per_mol": {"ωB97M-V electronic energy": 404.0, "spin–orbit shift": -1.1, "PBE0-D3(BJ) zero-point energy": -16.4, "heating to 298 K": 4.7}, "PBE0-D3(BJ)_entropy_at_298_K_J_per_mol_K": 150, "ωB97M-V_Gibbs_energy_at_1_bar_kJ_per_mol": {"298 K": 346, "500 K": 315, "700 K": 285}, "D3(BJ)_dispersion's_part_of_PBE0's_value_kJ_per_mol": 2.3}, "the_broken_bond_in_PBE0-D3(BJ)": {"ligand": "OH", "distances_Å": {"In–O": 2.01}, "bond_order": 0.78, "relaxed_force_constant_N_per_m": 268, "ligand's_intrinsic_charge_e": -0.52, "ligand's_Bader_charge_e": -0.68, "electronic_energy_to_part_the_unrelaxed_fragments_kJ_per_mol": 400, "their_relaxation_afterwards_kJ_per_mol": {"the rest": -11, "the ligand": 0}}, "ceilings_on_the_rate": {"method": "A rough ceiling, as no path was searched: the equilibrium constant, times the rate at which the two products would rejoin if every collision of hard spheres 5 Å across did so, and at most kT/h. A barrier to rejoining, a change of spin or the need to line up makes the real rate lower, perhaps by powers of ten. It's the forward rate alone, in the high-pressure limit, so a small molecule at a reactor's pressure can be far slower, and a surface far faster. The rates aren't checked against measurements, and an error of 10 kJ/mol changes one 8-fold at 300 °C. The methods share their entropies, whose error can be tenfold too, and isn't in the spread.", "200 °C": {"log10_of_the_rate_per_s": {"ωB97M-V": -25.3, "PBE0-D3(BJ)": -23.6, "r²SCAN-D4": -23.8, "ωB97M(2)": -25.9, "CCSD(T)": -25.5}, "spread_across_methods_in_powers_of_ten": 2.3, "in_ωB97M-V": {"set_by": "the products' parting", "ΔH_kJ_per_mol": 391, "log10_of_the_prefactor_of_exp(−ΔH/RT)_per_s": 17.9}}, "300 °C": {"log10_of_the_rate_per_s": {"ωB97M-V": -17.8, "PBE0-D3(BJ)": -16.4, "r²SCAN-D4": -16.5, "ωB97M(2)": -18.3, "CCSD(T)": -17.9}, "spread_across_methods_in_powers_of_ten": 1.9, "in_ωB97M-V": {"set_by": "the products' parting", "ΔH_kJ_per_mol": 391, "log10_of_the_prefactor_of_exp(−ΔH/RT)_per_s": 17.8}}, "400 °C": {"log10_of_the_rate_per_s": {"ωB97M-V": -12.5, "PBE0-D3(BJ)": -11.3, "r²SCAN-D4": -11.4, "ωB97M(2)": -12.9, "CCSD(T)": -12.6}, "spread_across_methods_in_powers_of_ten": 1.6, "in_ωB97M-V": {"set_by": "the products' parting", "ΔH_kJ_per_mol": 390, "log10_of_the_prefactor_of_exp(−ΔH/RT)_per_s": 17.8}}}, "species": [{"species": "InMe2(OH)", "name": "hydroxodimethylindium", "formula": "C2H7InO", "spin": "singlet", "starts_relaxed": {"by the learned potential": 24, "by DFT, until clearly higher": 1}, "in_PBE0-D3(BJ)": {"bonds_to_the_centre": [{"ligand": "Me", "count": 1, "distances_Å": {"In–C": 2.148}, "bond_order": 0.84, "relaxed_force_constant_N_per_m": 192, "ligand's_intrinsic_charge_e": -0.31}, {"ligand": "Me", "count": 1, "distances_Å": {"In–C": 2.138}, "bond_order": 0.86, "relaxed_force_constant_N_per_m": 200, "ligand's_intrinsic_charge_e": -0.3}, {"ligand": "OH", "count": 1, "distances_Å": {"In–O": 2.01}, "bond_order": 0.78, "relaxed_force_constant_N_per_m": 268, "ligand's_intrinsic_charge_e": -0.52}], "angles_degrees": {"C–In–C": [138], "C–In–O": [109, 114]}, "centre's_charge_e": {"intrinsic": 1.13, "Bader": 1.39}, "dipole_moment_D": 2.46, "highest_filled_level_eV": -7.47, "orbital_gap_eV": 6.7, "zero_point_energy_kJ_per_mol": 220.1, "entropy_at_298_K_J_per_mol_K": 373, "strongest_harmonic_infrared_bands_[cm⁻¹,km/mol]": [[355, 80], [568, 105], [722, 42], [744, 40], [769, 87]], "atoms_Å": "In 0.000 0.000 0.000; C 0.606 -0.623 -1.964; H -0.047 -1.399 -2.360; H 1.626 -1.007 -1.922; H 0.592 0.234 -2.638; C -1.430 -0.590 1.475; H -1.963 0.295 1.820; H -2.142 -1.318 1.090; H -0.903 -1.023 2.327; O 1.038 1.571 0.703; H 1.707 1.903 0.105"}}, {"species": "InMe2", "name": "dimethylindium", "formula": "C2H6In", "spin": "doublet", "⟨S²⟩_in_ωB97M-V": 0.754, "starts_relaxed": {"by the learned potential": 16, "by DFT, until clearly higher": 1}, "in_PBE0-D3(BJ)": {"bonds_to_the_centre": [{"ligand": "Me", "count": 2, "distances_Å": {"In–C": 2.196}, "bond_order": 0.87, "relaxed_force_constant_N_per_m": 154, "ligand's_intrinsic_charge_e": -0.31}], "angles_degrees": {"C–In–C": [118]}, "centre's_charge_e": {"intrinsic": 0.63, "Bader": 0.77}, "centre's_intrinsic_spin_population": 0.71, "dipole_moment_D": 0.25, "highest_filled_level_eV": -4.88, "orbital_gap_eV": 2.68, "zero_point_energy_kJ_per_mol": 181.3, "entropy_at_298_K_J_per_mol_K": 340, "strongest_harmonic_infrared_bands_[cm⁻¹,km/mol]": [[467, 48], [718, 47], [3043, 39], [3134, 24], [3164, 14]], "atoms_Å": "In 0.000 0.000 0.000; C 1.225 0.946 -1.559; H 1.843 1.720 -1.097; H 1.878 0.186 -1.992; H 0.613 1.384 -2.345; C 0.968 -0.555 1.892; H 0.259 -0.539 2.718; H 1.372 -1.564 1.794; H 1.788 0.138 2.093"}}, {"species": "OH", "name": "hydroxyl radical", "formula": "HO", "smiles": "[OH]", "spin": "doublet", "⟨S²⟩_in_ωB97M-V": 0.753}], "run_times": ["search over shapes, conformers and spins, with the learned potential OrbMol-v2, 3 runs (2 to 11 atoms): 14 to 46 s each on 4 vCPUs (AMD EPYC, Intel Xeon).", "PBE0-D3(BJ) relaxations and vibrations, in the DFT code, 3 runs (2 to 11 atoms): 5 to 76 s each on 4 vCPUs (AMD EPYC).", "single points in four functionals, with PBE0's charges and bond orders, in the DFT code, 3 runs (2 to 11 atoms): 8 to 70 s each on 4 vCPUs (AMD EPYC).", "PBE0 single points without and with spin–orbit coupling, in the DFT code, 3 runs (2 to 11 atoms): 4 to 22 s each on 4 vCPUs (AMD EPYC).", "CCSD(T) in a triple-zeta basis, and MP2 in a quadruple-zeta one, in the DFT code (11 atoms): 15 s on 16 vCPUs (AMD EPYC).", "CCSD(T) in a triple-zeta basis, and MP2 in a quadruple-zeta one, in the DFT code (9 atoms): 49 s on 8 vCPUs (AMD EPYC).", "CCSD(T) in a triple-zeta basis, and MP2 in a quadruple-zeta one, in the DFT code (2 atoms): 3 s on 4 vCPUs (AMD EPYC).", "PBE0-D3(BJ) single points of the two unrelaxed fragments, in the DFT code (9 atoms): 10 s on 4 vCPUs (AMD EPYC)."]}